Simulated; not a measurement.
{"formula": "Mo2Rh9Zn", "space_group": "P4/mmm", "property": "electric field gradients and quadrupole couplings", "method": {"name": "r²SCAN", "program": "dft", "known_error": "In our tests on 74 crystals, 83 quadrupole couplings of various elements lay typically 10% from the measured ones, and within 25% four times in five, though small ones can be far off."}, "notes": ["The gradients are for atoms at rest. Vzz is the tensor's principal value of largest size. A coupling is the size of eQVzz/h, for the isotope's tabulated quadrupole moment Q (Stone, IAEA, INDC(NDS)-0833, 2021). A site's number counts its element's sites in the structure's order."], "caution": "Some of these results are doubtful; see the notes after them.", "values": {"sites": {"Mo": {"Vzz_1e21_V_per_m2": 1.17, "asymmetry": 0.0, "isotope": "95Mo", "quadrupole_coupling_size_MHz": 0.622, "highest_NQR_line_MHz": 0.187}, "Rh1": {"Vzz_1e21_V_per_m2": -1.57, "asymmetry": 0.0}, "Rh2": {"Vzz_1e21_V_per_m2": -1.92, "asymmetry": 0.25}, "Rh3": {"Vzz_1e21_V_per_m2": -2.04, "asymmetry": 0.0}, "Rh4": {"Vzz_1e21_V_per_m2": -3.19, "asymmetry": 0.72}, "Zn": {"Vzz_1e21_V_per_m2": 1.52, "asymmetry": 0.0, "Vzz_axis": "along c", "isotope": "67Zn", "quadrupole_coupling_size_MHz": 4.47, "highest_NQR_line_MHz": 1.34}}}, "structure": {"cell": {"a": 3.824, "c": 11.438}, "sites": [["Mo", "2g", 0, 0, 0.3259], ["Rh", "1c", 0.5, 0.5, 0], ["Rh", "2e", 0, 0.5, 0.5], ["Rh", "2h", 0.5, 0.5, 0.3358], ["Rh", "4i", 0, 0.5, 0.1701], ["Zn", "1a", 0, 0, 0]], "relaxed_in": "r²SCAN", "starting_structure": "a calculated one from the Alexandria database"}, "ground_state": {"method": "r²SCAN", "program": "dft", "energy_above_hull_meV_per_atom": 11, "magnetic_order": "none"}, "notes_on_the_results": {"notes": ["At Mo, Rh1, Rh2, Rh3 and Rh4, a coarser mesh of k-points may change the gradient by up to a quarter, or by 0.04 × 10²¹ V/m² where it is small."]}, "run_times": {"this_property": ["r²SCAN single point with electric field gradients (12 atoms, 1,152 k-points): 14 s on 16 vCPUs (AMD EPYC).", "r²SCAN single point with electric field gradients (12 atoms, 486 k-points): 28 s on 4 vCPUs (Intel Xeon).", "Together these used 5.6 vCPU-minutes."]}}